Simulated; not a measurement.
{"formula": "Zr9VO20", "space_group": "P1", "property": "piezoelectric response", "method": {"name": "r²SCAN+U (U = 1 eV on V), from the Berry phases and stresses of strained cells, the Born charges and the vibrations at Γ, at 0 K, with those charges from Berry phases, and with the electronic permittivity in HSE06, in its magnetic order", "program": "dft", "known_error": "In our tests of r²SCAN on three crystals like wurtzite, d₃₃ was 2 to 20% from the measured one, and a soft crystal's coefficients, or those whose electrons' and atoms' parts largely cancel, can be much further off; none of those tests was on a magnet."}, "notes": ["Perturbation theory here doesn't take r²SCAN with spin, so the electronic permittivity, on which k² and g rest in part, is HSE06's. In our tests HSE06's electronic permittivity was 5% below the measured one in MnO, and 7 to 25% below PBEsol+U's in four oxides.", "But for a few atoms, the crystal's cell is nearly 5 copies of a smaller one. The smaller cell's bands and phonon branches are folded into this one's zone, so a gap may be direct, or a state or mode lie at Γ, only by that folding.", "The coefficients are the independent ones of one domain, in Voigt's notation, with x along a and y in the plane of a and b. e is for a held strain, and d for a free crystal. Both change sign in the inverted crystal.", "The remaining notes are on the crystal's structure and ground state.", "r²SCAN+U can choose the wrong magnetic order, or give one to a crystal that really has none.", "A U can give moments to a compound with one d electron that really has none, as it does the metal SrVO₃, and VO₂, whose ions really pair."], "caution": "The crystal's structure or ground state is in some doubt; see the notes after the results.", "structure": {"cell": {"a": 6.427, "b": 6.939, "c": 8.3, "alpha": 80.92, "beta": 84.92, "gamma": 72.43}, "sites": [["Zr", "1a", 0, 0, 0], ["Zr", "1a", 0.0318, 0.4813, 0.9491], ["Zr", "1a", 0.2327, 0.2732, 0.5598], ["Zr", "1a", 0.3909, 0.594, 0.2152], ["Zr", "1a", 0.4432, 0.0791, 0.1481], ["Zr", "1a", 0.5786, 0.4105, 0.8057], ["Zr", "1a", 0.616, 0.8955, 0.7501], ["Zr", "1a", 0.7966, 0.1853, 0.4125], ["Zr", "1a", 0.8362, 0.6796, 0.3468], ["V", "1a", 0.1647, 0.7742, 0.6116], ["O", "1a", 0.0112, 0.8168, 0.8068], ["O", "1a", 0.0296, 0.6595, 0.1347], ["O", "1a", 0.1173, 0.0344, 0.4837], ["O", "1a", 0.1146, 0.2124, 0.1082], ["O", "1a", 0.1905, 0.6266, 0.431], ["O", "1a", 0.2198, 0.4663, 0.7364], ["O", "1a", 0.3006, 0.051, 0.7471], ["O", "1a", 0.3212, 0.8562, 0.054], ["O", "1a", 0.4003, 0.4161, 0.0213], ["O", "1a", 0.42, 0.2582, 0.34], ["O", "1a", 0.4631, 0.692, 0.6561], ["O", "1a", 0.5148, 0.8125, 0.3076], ["O", "1a", 0.596, 0.2236, 0.6202], ["O", "1a", 0.6412, 0.0562, 0.9395], ["O", "1a", 0.7165, 0.4556, 0.2483], ["O", "1a", 0.7084, 0.6231, 0.8981], ["O", "1a", 0.8078, 0.0145, 0.2203], ["O", "1a", 0.8095, 0.8597, 0.5361], ["O", "1a", 0.9042, 0.2719, 0.8514], ["O", "1a", 0.9103, 0.41, 0.5064]], "relaxed_in": "r²SCAN+U (U = 1 eV on V)", "starting_structure": "a calculated one from the Alexandria database"}, "values": {"largest_longitudinal_e_C_per_m2": 0.5, "largest_longitudinal_d_pC_per_N": 13.6, "largest_shear_d_pC_per_N": 18.6, "size_of_hydrostatic_d_pC_per_N": 4.5, "largest_longitudinal_g_mV_m_per_N": 101, "largest_thickness_coupling_k2_percent": 1.3, "largest_shear_thickness_coupling_k2_percent": 2.5, "largest_clamped_film_e31f_C_per_m2": 0.63, "largest_harvesting_figure_GPa": 2.7, "e_C_per_m2": {"e11": 0.07, "e12": -0.36, "e13": -0.02, "e14": 0.0, "e15": 0.26, "e16": -0.14, "e21": -0.13, "e22": 0.29, "e23": 0.09, "e24": 0.05, "e25": -0.12, "e26": 0.01, "e31": 0.32, "e32": -0.12, "e33": 0.34, "e34": 0.07, "e35": -0.1, "e36": -0.06}, "d_pC_per_N": {"d11": 0.7, "d12": -0.2, "d13": -2.3, "d14": 1.4, "d15": 8.4, "d16": -0.8, "d21": -1.3, "d22": 0.9, "d23": 1.2, "d24": -0.1, "d25": -3.1, "d26": 0.4, "d31": 3.7, "d32": -5.8, "d33": 6.1, "d34": -0.7, "d35": -15.9, "d36": -5.0}}, "ground_state": {"method": "r²SCAN+U", "program": "dft", "energy_above_hull_meV_per_atom": 49, "magnetic_order": "ferromagnetic", "kind_of_order_is_decided_in_this_method": false}, "notes_on_the_results": {"notes": ["Elastic constants, with the atoms free and no field: C₁₁ = 229, C₁₂ = 117, C₁₃ = 96.2, C₂₂ = 299, C₂₃ = 120, C₃₃ = 283, C₄₄ = 74.3, C₅₅ = 48.4 and C₆₆ = 98.0 GPa, among others.", "The longitudinal e is largest in size along (x, y, z) = (−0.54, 0.19, 0.82), at +0.50 C/m². Of that, 0.00 comes from the electrons with the atoms held, and +0.50 from the atoms' shifts.", "A plate's most nearly longitudinal thickness vibration has a coupling k² of up to 1.3%, with the plate's normal along (x, y, z) = (−0.66, 0.00, 0.75). Along it, the static permittivity with the cell held is 14.5, and the stiffness against stretching is 134 GPa. A shear thickness vibration's k² is up to 2.5%, with the normal along (x, y, z) = (−0.20, 0.42, 0.88). Its motion is along (x, y, z) = (0.83, 0.47, −0.29), with an e of 0.24 C/m² in size and a stiffness at zero field of 15.6 GPa. The static permittivity along that normal is 16.3.", "In a film that its substrate holds in the plane, the transverse coefficient e₃₁,f, which is the charge on its faces for a stretch in the plane, is up to 0.63 C/m² in size, with the film's normal along (x, y, z) = (−0.17, 0.08, 0.98). With that normal, e₃₁,f is −0.63 C/m² for a stretch along (x, y, z) = (0.18, 0.98, −0.05), against −0.07 for one across that. Of the −0.63, +0.03 comes from the electrons with the atoms held, and −0.66 from the atoms' shifts. The harvesting figure e₃₁,f²/ε is up to 2.7 GPa, with the normal along (x, y, z) = (−0.61, 0.38, 0.69), where the film's relative permittivity is 16.5.", "In size, the largest longitudinal d is 13.6 pC/N, along (x, y, z) = (−0.57, 0.05, 0.82). The largest voltage coefficient g of a plate with electrodes on its faces, which is d over the free crystal's permittivity, both along its normal, is 101 mV m/N, along (x, y, z) = (−0.59, 0.04, 0.81). The largest shear coefficient of any cut is 18.6 pC/N in size, with the field along (x, y, z) = (−0.08, 0.42, 0.91), and the shear in a plane that contains the field. The hydrostatic coefficient, which is the polarisation that an equal pressure on all sides gives, is 4.5 pC/N in size.", "For comparison, the crystal was relaxed again and calculated wholly in PBEsol, with a U of 2.4 eV on V. Its volume there is 1.2% smaller. Its gap on the k-mesh is then 1.35 eV. That gives a largest longitudinal e of 0.83 C/m² and d of 3.6 pC/N. That relaxation, and any run in PBEsol with phonons or Berry phases, count in this record's times, but not in its values.", "The remaining notes are on the crystal's structure and ground state.", "The magnetic order is undecided, since the lowest states are too close to rank with confidence."]}, "run_times": {"this_property": ["r²SCAN+U finite-difference Γ-point phonons with their ground state (30 atoms, 48 k-points, spin-polarised): 61 min on 16 vCPUs (AMD EPYC).", "r²SCAN+U single point with Berry-phase polarisation, 194 runs (30 atoms, 100 k-points, spin-polarised): 50 to 91 s each on 16 vCPUs (AMD EPYC), summing to 4.0 h.", "HSE06 single point (30 atoms, 18 k-points, spin-polarised): 12 min on 16 vCPUs (AMD EPYC).", "HSE06 DFPT permittivity and Born charges with their ground state (30 atoms, 18 k-points, further k-points of its own for the field's response, spin-polarised): 9.4 min on 32 vCPUs (AMD EPYC).", "PBEsol+U single point, 3 runs (30 atoms, spin-polarised): from 19 s (32 k-points) to 80 s (120 k-points) on 16 vCPUs (AMD EPYC), summing to 2.1 min.", "PBEsol+U search for the lowest filling of the orbitals (30 atoms, 8 k-points, spin-polarised, light settings): 1.7 min on 4 vCPUs (AMD EPYC).", "PBEsol+U relaxation (30 atoms, 32 k-points, spin-polarised, 13 steps): 77 s on 16 vCPUs (AMD EPYC).", "PBEsol+U single point with band energies, 2 runs (30 atoms, 120 k-points, spin-polarised): 91 s (bands at 47 k-points) and 1.8 min (bands at 132 k-points) on 16 vCPUs (AMD EPYC).", "PBEsol+U DFPT Γ-point phonons, permittivity and Born charges with their ground state (30 atoms, 75 k-points, further k-points of its own for the field's response, spin-polarised): 22 min on 16 vCPUs (AMD EPYC).", "PBEsol+U single point with Berry-phase polarisation, 13 runs (30 atoms, 100 k-points, spin-polarised): 51 to 74 s each on 16 vCPUs (AMD EPYC), summing to 12 min.", "Together these used 99 vCPU-hours."]}}